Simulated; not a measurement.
{"film": "Mo2N", "face": "β-Mo₂N(001)", "precursor": "Mo(N(CH3)2)4", "co_reactants": ["H2", "NH3"], "about": "A calculated cycle of thermal atomic layer deposition (ALD), in growth on one face of the film itself, so it says nothing of nucleation on another material. Its values are calculated, and use a measurement only where they say so. The precursor and the process may never have been tried, and volatility wasn't calculated. * marks an adsorbed species, (g) a gas and (s) a solid. Formulas show which atoms are joined, and no multiple bonds.", "caveat": "In rev-vdW-DF2's tests of this slab with Cl, CO and an adatom, a finer k-mesh than the energies' moved an energy of adsorption by up to 0.03 eV (1.3%), a wider cell (where the site was the same) by 0.01 eV (0.4%), and more held layers by 0.01 eV (0.6%), where the percentages are of those energies' mean size. In rev-vdW-DF2 3.5% of the bulk crystal's phonon modes are imaginary, down to 125i cm⁻¹, so it may distort, though this slab didn't. By that functional's static energies this ending would take up more N wherever the film is stable, so a lone fragment here binds to a face that would probably be partly covered. Vibrations are taken on a rigid slab, so by the reduced mass the stretch of a bond to one of its N, other than H's, can be a quarter or more too low. The film is taken to be this form of the crystal, though it may grow in another, or be amorphous.", "series": ["Thermal ALD on β-Mo₂N(001) with H2 and then NH3, in which the metal's precursor changes", "Thermal ALD on β-Mo₂N(001) from Mo(N(CH3)2)4, in which the co-reactant changes", "Thermal ALD from Mo(N(CH3)2)4 and H2 and then NH3, in which the film or its face changes"], "conditions": "Mo(N(CH3)2)4 at 10 Pa for 2 s, then H2 at 100 Pa for 10 s, then NH3 at 100 Pa for 10 s, each followed by 5 s in vacuum.", "method": {"slab": "The slab was cut from the crystal at rev-vdW-DF2's lattice (a = 4.244, c = 7.987 Å), and is 10.3 Å thick, with its lowest 67% of atoms held and Mo and N outermost. In rev-vdW-DF2 it had the lowest surface energy of 12 endings with the film's own formula, of 8 low-index faces that aren't polar, each in its smallest cell.", "dft": "Plane-wave PAW DFT in our DFT code. Each adsorbed fragment and each step was calculated alone on a slab about 11 to 14 Å wide. Learned potentials proposed poses and paths, and rev-vdW-DF2 gave the structures and the adsorbates' harmonic vibrations. r²SCAN+rVV10, optB88-vdW and RPBE are single points on those. optB88-vdW is close kin to rev-vdW-DF2, so their agreement shows little. RPBE has no dispersion, and can leave a molecule unbound on those structures, which acts as a false barrier to its landing, so its kinetics means little for bulky precursors.", "network": "The steps were listed by rule: the loss of each ligand, the scissions of small fragments, chosen transfers of H and of ligands, and the ways to volatile products. A step outside that list may be faster. A metal complex or silane that any of our cycles doses is taken only in the pose in which it lands, even where a step makes it on the face. Some have a form that is lower by 0.2 to about 2 eV, so such a step can be far too slow. A larger ligand breaks down only by the one or two routes that a rough search with the learned potential PET-MAD found easiest, and takes H in one order. That choice matters: for one Ru precursor, adding other cycles' carbon fragments cut the growth 7 to 600 times, and the precursor's own deposition thousands of times. On a nitride the metal can also take one NH3, or a fragment of it, which may have fewer H as ligands leave. It keeps that while its other ligands leave in one assumed order. The metal and its N then join a nitride as at a kink, bare or with one adsorbed O, or in the further run with one halogen, and nitrides can grow in every run. No N bridges two adsorbed metal atoms, and the slab's own N can be bonded to, but leaves only by way of the solid. An amine or a hydrazine gives the metal N only by breaking on the face. For crowding, species with only N, H and the metal count as a co-reactant's, whichever reactant brought their N.", "rates": "Harmonic transition-state theory, on the adsorbates' own modes less a saddle's lowest, with those under 50 cm⁻¹ raised to that, and ideal gases with their full entropy. There's no tunnelling, and equivalent paths count once. Diffusion and a molecule's landing in its adsorbed state are assumed to have no barrier. An atom joins or leaves a solid, with no barrier, as a bare adatom. On a flat face a lone one usually lies well above the solid, so the last ligand may leave more easily at a real step or island. A metal atom can also do so with one of the face's O, as at a kink, and in a further run with one halogen. Either can give etching, which may or may not be real. Where DFT's layers of a compound film's own elements, or of Al or Zn, gather into islands, atoms also pass straight between those and the solids, which can speed etching as well as growth, though a step's values are a lone adatom's. Other atoms first have to leave theirs.", "simulation": "Our own mean-field rate equations, with 15 sites a nm² and nothing fitted to measurements, ran from the clean face for up to 100 cycles. Residues can go on building up for thousands, so even a growth that isn't marked as still changing may later fall, or stop. By-products never return, one with a metal, Si or B but no C or H leaves no faster than its vapour pressure in that functional allows (where it isn't also a reactant, and the calculated solids and 100 Pa of O2 can make it up; RPBE's is often many powers of ten above the others', and can give false etching), and the face keeps its structure. In a cycle, residues stay on top and block the face, and a solid that their chemical potentials favour is only noted. The precursor was also run by itself, on the steps that all its cycles on this face share, and once more with its metal's carbides, nitrides, oxides and phosphides free to grow and one atomic layer of the film within reach. Any carbon of its own can also become graphite, with no barrier, in a third such run, and in no other. In those three its own O, and its N except on a nitride, are crowded as its other fragments are. No other solid has a surface of its own, so the model can miss the growth of an oxide that ends a real window. The cycles ended sooner only where they repeated exactly, or were very slow to integrate. Any others are marked as still changing if their deposit varied by over 5% plus 0.005 atoms a nm² in the last 30, unless they swing. A swing's mean can depend on the time steps. The metal and each calculated compound of the film's two elements can grow, with no barrier to nucleation or to mixing, though a bare metal atom reaches a compound only through its pure solid, and one atomic layer of the earlier film can react in each cycle, or in the whole of a reactant's run by itself. Many windows rest on that depth. Bare foreign adatoms that are under 1e-20 a site name no solid, unless the face also holds islands of them, or bare carbon chains.", "crowding": "A fragment's binding weakens as in DFT's layers of it, or of one with the same two or more atoms other than H, and steeply beyond the densest, which a small cell can make too sharp for a large ligand. Any other, and NH3, is raised by the layer's spreading pressure times its van der Waals footprint, and if it's volatile by at most its binding. Any attraction in DFT's layers is left out, unless single atoms gather into islands. A gas with a calculated vapour pressure counts as volatile above 1e-4 Pa, a sharp switch that can itself start or stop the growth. Only this cycle's own layers lend their curves, so another cycle on this face may crowd the same fragment differently. A molecule that may lie on top of the layer takes almost no room, so one that evaporates slowly can pile up past a layer. A metal complex's saddle is raised as its reactants are, and any other by the mean of its two sides. There are no hydrogen bonds between unlike species, so NH3 and H2O are hindered too much. In 5678 of our rev-vdW-DF2 calculations of a fragment or a saddle in a layer of another, made after this rule was chosen, the mean rise was 0.52 eV, and 0.80 eV by this rule, whose mean error was 0.50 eV (77% of the rises' mean size). 40% of those layers were of O, CO, Cl or F, and 75% on pure metals. A full layer can jam, since a step's products need their whole size in it, which can give a false lack of growth. Growth can be very sensitive to those sizes: making one residue 7% smaller cut one cycle's a hundredfold, and giving fragments that differ only in H their own sizes, in place of one, moved some onsets by over 200 K, in several functionals alike. The model also assumes that H crowds only H, that bare metal atoms crowd only each other, that a co-reactant's own O, N, halogen, Si, B, Al or Zn species crowd only each other (but for O beside a halide or oxide precursor), and that all the rest crowd each other. In DFT's layers those groups do crowd each other. The assumption stands in for a real layer's defects and for reactions on top of it, so the groups' amounts can add up to more than a real face holds. One further run has a single group. Where a layer was calculated in two cells, and its lone fragment binds more strongly in the wider one than in the narrower, that gain is left out, as is any smaller repulsion."}, "checks_against_measurements": ["This model missed our pass mark against published processes (70% of each outcome right, and temperatures within 50 K, better than guessing their median and 75% in order). So did an earlier version, whose cases guided its changes. It ran at its own doses, on flat faces, and is fitted to no case, but wasn't built blind to any. Growth counted, self-limited or not, at any temperature that the paper tried, unless one foreign solid stayed favoured. The figures are rev-vdW-DF2's. Its new cases are too few for a pass. Of 6 processes that grew the metal, it grew it in 3, but all of those are just old cases with one more dose. In 6 that grew an oxide or a nitride, it grew no metal, but nothing else either. For 7 precursors, its temperatures of decomposition were a mean 219 K from the published ones (42% of the absolute temperature; +162 K with its sign), or 120 K (23%; +40 K) if their carbon can become graphite, against 85 K for guessing their median. Many of the published ones are only upper bounds, and one is disputed. On the old cases, which are no test of the changes, it grew the metal in 19 of the 24 that did (RPBE in 4, and rev-vdW-DF2 in 2 if every adsorbate crowds every other), and wrongly in 3 of the 11 that didn't. It was off by 78 K (16%; +58 K) in 18 lowest reported temperatures of growth, against 47 K for guessing, and by 267 K (50%; +255 K) in 8 of decomposition, or 126 K (24%; +37 K) with graphite, against 86 K. Temperatures outside 50 to 650 °C count as those ends, and without graphite 9 of the 15 precursors didn't decompose below 650 °C. Most of the processes that grew the metal burn the ligands of Ru, Rh or Ir, and none confirms the model's growth from a chloride, or of a silicide or an aluminide.", "The model also missed our pass mark on published processes for Co, Cu, Ni, Pt, W and four nitrides, with no silicide or aluminide among them. They were listed beforehand, but the model was then changed after runs on closely related cycles, and a few weren't calculated. In rev-vdW-DF2 it grew the metal in 13 of 15 that did (7 if every adsorbate crowds every other, and 4 in RPBE), though two of those were only a Cu precursor's own decomposition. The count stayed at 13 until more of nitrogen's steps were added, which made it 14, but that came after these results had been seen, so the gain is no test. It grew the metal in just 2 of 12 more that had been set aside as poorer tests. It grew a conducting nitride in 2 of 10 that did, and only from 450 °C. Of 28 that gave an oxide, another nitride or nothing, it wrongly grew the conductor in 11 (4 with that crowding), and nothing in 14. With O₂ or O₃ as the only co-reactant, all 12 processes of Co, Cu, Ni and W really gave oxides, but it gave the metal in 7. It was off by a mean 122 K (23% of the absolute temperature; +89 K with its sign) in 11 lowest reported temperatures of growth, most of all on the nitrides, against 79 K for guessing their median. In 11 temperatures of decomposition, many only bounds and none on Cu or Ni, it was off by 264 K (51%; +264 K), or 135 K (26%; +84 K) with graphite, against 66 K. Those figures count as 650 °C the 2 that didn't grow below that, and the 7 that didn't decompose (1 with graphite).", "Against the tabulated enthalpies of 26 whole reactions of 12 precursors (halides, carbonyls and RuO₄), for each molecule of precursor, the mean absolute error was 1.57 eV (47% of the mean size) in rev-vdW-DF2, 1.59 (47%) in r²SCAN+rVV10, 1.94 (57%) in optB88-vdW and 1.76 (52%) in RPBE. Every one was too far uphill in every method, so the methods' spread doesn't show this error. VASP repeated three of them in all but RPBE, and was a further 0.05 to 0.36 eV uphill (2% to 13% of the error). In rev-vdW-DF2, 93 differences between them of over 0.3 eV (5.1 on average) were 15% off, and 95% had the right sign. So rev-vdW-DF2 missed our pass mark (0.5 eV and 15%). For 3 that burn two precursors' ligands, the mean absolute error was 5.53 eV (8.9% of the mean size) in rev-vdW-DF2, 4.46 (7.1%) in r²SCAN+rVV10, 5.67 (9.1%) in optB88-vdW and 4.88 (7.8%) in RPBE. So rev-vdW-DF2 missed our pass mark (the same).", "Against 15 barriers of small molecules on Ru, Rh, Ir and NiAl, derived from measurements (three are those of functionals that match molecular beams, one of them RPBE), the mean absolute error was 0.41 eV (46% of the mean size) in rev-vdW-DF2, 0.50 (55%) in r²SCAN+rVV10, 0.35 (39%) in optB88-vdW and 0.16 (18%) in RPBE. On average rev-vdW-DF2 put the 7 from the gas 0.56 eV (77%) too low, the 5 splittings on the surface 0.29 eV (31%) too low and the 3 recombinations 0.28 eV (22%) too high. In rev-vdW-DF2, 29 differences between them of over 0.2 eV (0.87 on average) were 58% off, and 86% had the right sign. So rev-vdW-DF2 missed our pass mark (0.2 eV and 25%, with differences under 50% off and 85% right in sign). RPBE met it. Trends between faces are barely tested. No measured case had a halogen, a precursor or a large ligand, or was on Mo or a silicide.", "Against 9 binding energies of H, O and small molecules on Ru, Rh and Ir, derived from measurements, the mean absolute error was 0.33 eV (29% of the mean size) in rev-vdW-DF2, 0.49 (43%) in r²SCAN+rVV10, 0.33 (29%) in optB88-vdW and 0.29 (25%) in RPBE. In rev-vdW-DF2, all of them were too strong. RPBE's error is mostly that of NH₃ and two alkanes, which it binds too weakly or not at all. In rev-vdW-DF2, 7 differences between them of over 0.2 eV (0.61 on average) were 25% off, and 100% had the right sign. So rev-vdW-DF2 missed our pass mark (0.2 eV and 25%, with differences under 50% off and 85% right in sign). Trends between faces are barely tested. No measured case had a halogen, a precursor or a large ligand, or was on Mo or a compound."], "this_network": {"fragments": 86, "steps": {"with a saddle": 170, "with no saddle on their lowest proposed path": 2, "with an estimated top": 8}, "layers": 13}, "how_steps_are_given": "Each functional's list is the reaction energy and the barrier (electronic, in eV), and log10 of the rate constant per second at 200, 300 and 400 °C. All are for the bare face, and count from reactants that lie apart, so crowding changes them. A rate is the constant times each reactant's coverage, and a landing's is for one site at its dose's pressure. The bonds and the prefactor are rev-vdW-DF2's, and the prefactor goes with the electronic barrier at 300 °C. The lists of fastest steps rank only scissions, chosen transfers and desorption, and not additions or most other reverse steps, which may be faster.", "cycle": {"simulation": "rev-vdW-DF2's at 300 °C", "outcome": "self-limited growth, off the film's composition, with solid C favoured", "its last cycle's balance for each Mo atom, to two figures, without traces but with side reactions, which an endless supply of gas can make huge": "Mo(N(CH3)2)4(g) + 1.9 NH3(g) → MoN(s) + 2.1 CH3NCH2(g) + 0.051 C2H4(g) + 2.8 HCN(g) + 6.3 H2(g) + 0.87 CH4(g)", "route": "One closed route along that cycle's net flows, for one unit of MoN. Others run beside it, so its net reaction needn't be the balance. On balance this route takes up no H2.", "net": {"reaction": "Mo(N(CH3)2)4(g) + NH3(g) → MoN(s) + 4 CH3NCH2(g) + 7/2 H2(g)", "electronic energy, and free energy at 200, 300 and 400 °C with each gas at 1 bar, in eV": {"rev-vdW-DF2": [2.93, -1.68, -2.44, -3.2], "r²SCAN+rVV10": [3.54, -1.06, -1.82, -2.58], "optB88-vdW": [2.99, -1.62, -2.37, -3.14], "RPBE": [2.7, -1.9, -2.66, -3.42]}, "agreement": "The functionals agree on the sign at 300 °C, where they differ by up to 0.84 eV, or 36% of its mean size."}, "doses": [{"dose": "Mo(N(CH3)2)4", "sum": "Mo(N(CH3)2)4(g) + N* → MoN(s) + 4 CH3NC* + 6 H2(g)", "steps": [{"step": "Mo(N(CH3)2)4(g) → Mo(N(CH3)2)4*", "rev-vdW-DF2": [-4.03, 0.0, 3.7, 3.6, 3.6], "r²SCAN+rVV10": [-4.87, 0.0, 3.7, 3.6, 3.6], "optB88-vdW": [-4.11, 0.0, 3.7, 3.6, 3.6], "RPBE": [-0.47, 0.0, -1.6, -2.3, -2.8]}, {"step": "Mo(N(CH3)2)4* → Mo(N(CH3)2)3* + N(CH3)2*", "rev-vdW-DF2": [-1.5, 0.15, 11.6, 11.8, 12.0], "r²SCAN+rVV10": [-1.14, 0.11, 12.0, 12.2, 12.3], "optB88-vdW": [-1.52, 0.14, 11.7, 11.9, 12.1], "RPBE": [-1.81, 0.14, 11.7, 11.9, 12.1], "bonds_at_the_saddle": "Mo–N 2.69 Å", "log10_prefactor": 13.1}, {"step": "Mo(N(CH3)2)3* + N* → Mo(N(CH3)2)3N*", "note": "Its lowest proposed path had no saddle. Any further barrier is the height of a pose on that path over the lowest one.", "rev-vdW-DF2": [0.07, 2.7, 4.4, 5.6], "r²SCAN+rVV10": [-0.06, 0.88, 3.1, 4.7, 5.9], "optB88-vdW": [0.06, 0.91, 2.7, 4.4, 5.6], "RPBE": [0.0, 0.99, 1.9, 3.7, 5.0], "log10_prefactor": 12.5}, {"step": "Mo(N(CH3)2)3N* → Mo(N(CH3)2)2N* + N(CH3)2*", "rev-vdW-DF2": [-0.21, 0.65, 6.4, 7.6, 8.5], "r²SCAN+rVV10": [-0.21, 0.7, 5.9, 7.2, 8.1], "optB88-vdW": [-0.17, 0.64, 6.5, 7.7, 8.5], "RPBE": [0.03, 0.57, 7.3, 8.3, 9.1], "bonds_at_the_saddle": "Mo–N 3.27 Å", "log10_prefactor": 13.3}, {"step": "Mo(N(CH3)2)2N* → Mo(N(CH3)2)N* + N(CH3)2*", "rev-vdW-DF2": [0.68, -2.2, 0.5, 2.5], "r²SCAN+rVV10": [0.68, 1.61, -2.9, 0.0, 2.0], "optB88-vdW": [0.71, 1.53, -2.1, 0.7, 2.6], "RPBE": [0.61, 1.74, -4.3, -1.2, 1.0], "bonds_at_the_saddle": "Mo–N 2.69 Å", "log10_prefactor": 14.1}, {"step": "Mo(N(CH3)2)N* → MoN* + N(CH3)2*", "rev-vdW-DF2": [0.76, 1.2, 0.6, 2.8, 4.3], "r²SCAN+rVV10": [0.85, 1.27, -0.2, 2.1, 3.7], "optB88-vdW": [0.75, 1.19, 0.6, 2.8, 4.3], "RPBE": [0.95, 1.42, -1.7, 0.8, 2.7], "bonds_at_the_saddle": "Mo–N 2.89 Å", "log10_prefactor": 13.3}, {"step": "N(CH3)2* → CH3NCH2* + H*", "times": "4", "rev-vdW-DF2": [-0.66, 0.49, 8.9, 9.6, 10.0], "r²SCAN+rVV10": [-0.59, 0.54, 8.4, 9.1, 9.7], "optB88-vdW": [-0.51, 0.58, 8.0, 8.8, 9.3], "RPBE": [-0.36, 0.7, 6.7, 7.7, 8.4], "bonds_at_the_saddle": "C–H 1.48 Å", "log10_prefactor": 13.9}, {"step": "CH3NCH2* → CH3NCH* + H*", "times": "4", "rev-vdW-DF2": [-0.07, 0.37, 10.1, 10.6, 11.0], "r²SCAN+rVV10": [-0.01, 0.39, 9.8, 10.4, 10.8], "optB88-vdW": [-0.01, 0.38, 9.9, 10.5, 10.9], "RPBE": [0.0, 0.38, 9.9, 10.5, 10.9], "bonds_at_the_saddle": "C–H 1.74 Å", "log10_prefactor": 13.9}, {"step": "CH3NCH* → CH3NC* + H*", "times": "4", "rev-vdW-DF2": [0.0, 0.5, 9.0, 9.7, 10.3], "r²SCAN+rVV10": [0.07, 0.52, 8.8, 9.6, 10.2], "optB88-vdW": [0.11, 0.57, 8.2, 9.1, 9.8], "RPBE": [0.01, 0.49, 9.1, 9.8, 10.4], "bonds_at_the_saddle": "C–H 1.54 Å", "log10_prefactor": 14.2}, {"step": "MoN* → MoN(s), as at a kink, with no saddle by assumption", "reaction_energy_eV": {"rev-vdW-DF2": -1.64, "r²SCAN+rVV10": -1.71, "optB88-vdW": -1.57, "RPBE": -1.44}}, {"step": "2 H* → H2*", "times": "6", "rev-vdW-DF2": [0.37, 0.56, 6.6, 7.8, 8.6], "r²SCAN+rVV10": [0.29, 0.45, 7.8, 8.8, 9.4], "optB88-vdW": [0.26, 0.44, 7.8, 8.8, 9.4], "RPBE": [0.26, 0.42, 8.0, 8.9, 9.6], "bonds_at_the_saddle": "H–H 1.35 Å", "log10_prefactor": 12.7}, {"step": "H2* → H2(g)", "times": "6", "rev-vdW-DF2": [0.58, 0.58, 9.6, 10.5, 11.2], "r²SCAN+rVV10": [0.69, 0.69, 8.4, 9.5, 10.3], "optB88-vdW": [0.55, 0.55, 9.9, 10.7, 11.3], "RPBE": [0.33, 0.33, 12.3, 12.7, 13.0], "log10_prefactor": 15.6}]}, {"dose": "H2", "sum": "4 CH3NC* + 4 H2(g) → 4 CH3NCH2(g)", "steps": [{"step": "H2(g) → H2*", "times": "4", "rev-vdW-DF2": [-0.58, 0.0, 5.8, 5.7, 5.7], "r²SCAN+rVV10": [-0.69, 0.0, 5.8, 5.7, 5.7], "optB88-vdW": [-0.55, 0.0, 5.8, 5.7, 5.7], "RPBE": [-0.33, 0.0, 5.8, 5.7, 5.7]}, {"step": "H2* → 2 H*", "times": "4", "rev-vdW-DF2": [-0.37, 0.18, 12.2, 12.4, 12.6], "r²SCAN+rVV10": [-0.29, 0.15, 12.5, 12.7, 12.8], "optB88-vdW": [-0.26, 0.19, 12.2, 12.4, 12.6], "RPBE": [-0.26, 0.17, 12.4, 12.6, 12.7], "bonds_at_the_saddle": "H–H 1.35 Å", "log10_prefactor": 14.0}, {"step": "CH3NC* + H* → CH3NCH*", "times": "4", "rev-vdW-DF2": [0.0, 0.5, 7.0, 8.0, 8.7], "r²SCAN+rVV10": [-0.07, 0.45, 7.5, 8.4, 9.1], "optB88-vdW": [-0.11, 0.46, 7.4, 8.3, 9.0], "RPBE": [-0.01, 0.48, 7.2, 8.2, 8.9], "bonds_at_the_saddle": "C–H 1.54 Å", "log10_prefactor": 12.4}, {"step": "CH3NCH* + H* → CH3NCH2*", "times": "4", "rev-vdW-DF2": [0.07, 0.43, 7.6, 8.5, 9.1], "r²SCAN+rVV10": [0.01, 0.41, 7.9, 8.7, 9.3], "optB88-vdW": [0.01, 0.39, 8.0, 8.8, 9.4], "RPBE": [0.0, 0.38, 8.1, 8.9, 9.5], "bonds_at_the_saddle": "C–H 1.74 Å", "log10_prefactor": 12.3}, {"step": "CH3NCH2* → CH3NCH2(g)", "times": "4", "rev-vdW-DF2": [2.5, 2.5, -8.4, -3.8, -0.6], "r²SCAN+rVV10": [2.68, 2.68, -10.3, -5.4, -1.9], "optB88-vdW": [2.44, 2.44, -7.8, -3.3, -0.2], "RPBE": [1.28, 1.28, 4.6, 6.9, 8.5], "log10_prefactor": 18.2}]}, {"dose": "NH3", "sum": "NH3(g) → 3/2 H2(g) + N*", "steps": [{"step": "NH3(g) → NH3*", "rev-vdW-DF2": [-1.28, 0.0, 5.3, 5.2, 5.2], "r²SCAN+rVV10": [-1.35, 0.0, 5.3, 5.2, 5.2], "optB88-vdW": [-1.3, 0.0, 5.3, 5.2, 5.2], "RPBE": [-0.73, 0.0, 5.3, 5.2, 5.2]}, {"step": "NH3* → NH2* + H*", "rev-vdW-DF2": [-0.25, 1.12, 2.8, 4.5, 5.7], "r²SCAN+rVV10": [-0.26, 1.17, 2.3, 4.1, 5.3], "optB88-vdW": [-0.2, 1.15, 2.4, 4.2, 5.4], "RPBE": [-0.05, 1.24, 1.5, 3.4, 4.8], "bonds_at_the_saddle": "N–H 1.48 Å", "log10_prefactor": 14.3}, {"step": "NH2* → NH* + H*", "rev-vdW-DF2": [-0.28, 1.1, 2.9, 4.7, 6.0], "r²SCAN+rVV10": [-0.14, 1.23, 1.5, 3.5, 5.0], "optB88-vdW": [-0.21, 1.15, 2.4, 4.3, 5.6], "RPBE": [-0.09, 1.25, 1.4, 3.4, 4.9], "bonds_at_the_saddle": "N–H 1.34 Å", "log10_prefactor": 14.4}, {"step": "NH* → H* + N*", "rev-vdW-DF2": [-0.07, 1.09, 2.9, 4.7, 6.0], "r²SCAN+rVV10": [-0.04, 1.09, 2.9, 4.7, 5.9], "optB88-vdW": [-0.01, 1.12, 2.5, 4.4, 5.7], "RPBE": [0.01, 1.11, 2.6, 4.5, 5.8], "bonds_at_the_saddle": "N–H 1.45 Å", "log10_prefactor": 14.3}, {"step": "2 H* → H2*", "times": "3/2", "values": "as above"}, {"step": "H2* → H2(g)", "times": "3/2", "values": "as above"}]}]}, "competing_reactions": {"fastest_steps_of_each_reactant_and_ligand": {"Mo(N(CH3)2)4*": [{"step": "Mo(N(CH3)2)4* → Mo(N(CH3)2)3* + N(CH3)2*", "values": "as above"}, {"step": "Mo(N(CH3)2)4* → Mo(CH3NCH2)(N(CH3)2)3* + H*", "rev-vdW-DF2": [-0.61, 0.6, 7.4, 8.3, 9.0], "r²SCAN+rVV10": [-0.27, 0.69, 6.5, 7.6, 8.3], "optB88-vdW": [-0.44, 0.66, 6.8, 7.8, 8.5], "RPBE": [-0.24, 0.73, 6.1, 7.3, 8.1], "bonds_at_the_saddle": "C–H 1.57 Å", "log10_prefactor": 13.6}, {"step": "Mo(N(CH3)2)4* + H* → Mo(N(CH3)2)3* + HN(CH3)2*", "rev-vdW-DF2": [-1.44, 1.22, 0.7, 3.0, 4.6], "r²SCAN+rVV10": [-1.07, 1.38, -1.0, 1.6, 3.4], "optB88-vdW": [-1.51, 1.24, 0.6, 2.9, 4.5], "RPBE": [-1.99, 1.27, 0.2, 2.6, 4.2], "bonds_at_the_saddle": "Mo–N 3.78 Å, N–H 1.45 Å", "log10_prefactor": 13.7}, {"step": "Mo(N(CH3)2)4* → Mo(N(CH3)2)4(g)", "rev-vdW-DF2": [4.03, 4.03, -19.6, -12.2, -7.1], "r²SCAN+rVV10": [4.87, 4.87, -28.5, -19.6, -13.4], "optB88-vdW": [4.11, 4.11, -20.5, -13.0, -7.7], "RPBE": [0.47, 0.47, 13.0, 13.1, 13.1], "log10_prefactor": 23.2}], "H2*": [{"step": "H2* → 2 H*", "values": "as above"}, {"step": "H2* → H2(g)", "values": "as above"}], "NH3*": [{"step": "N(CH3)2* + NH3* → HN(CH3)2* + NH2*", "rev-vdW-DF2": [-0.19, 0.15, 11.6, 11.7, 11.7], "r²SCAN+rVV10": [-0.19, 0.11, 12.0, 12.0, 12.0], "optB88-vdW": [-0.2, 0.16, 11.6, 11.6, 11.6], "RPBE": [-0.23, 0.07, 12.4, 12.3, 12.3], "bonds_at_the_saddle": "N–H 1.30 Å, N–H 1.30 Å", "log10_prefactor": 13.0}, {"step": "NH3* + NH* → 2 NH2*", "rev-vdW-DF2": [0.03, 0.74, 5.2, 6.3, 7.1], "r²SCAN+rVV10": [-0.11, 0.61, 6.5, 7.4, 8.0], "optB88-vdW": [0.01, 0.73, 5.3, 6.4, 7.2], "RPBE": [0.04, 0.69, 5.6, 6.7, 7.4], "bonds_at_the_saddle": "N–H 1.39 Å, N–H 1.22 Å", "log10_prefactor": 12.8}, {"step": "NH3* + N* → NH2* + NH*", "rev-vdW-DF2": [-0.19, 0.85, 4.3, 5.6, 6.5], "r²SCAN+rVV10": [-0.21, 0.8, 4.8, 6.0, 6.9], "optB88-vdW": [-0.2, 0.87, 4.0, 5.3, 6.3], "RPBE": [-0.06, 0.88, 3.9, 5.3, 6.2], "bonds_at_the_saddle": "N–H 1.20 Å, N–H 1.45 Å", "log10_prefactor": 13.0}, {"step": "NH3* → NH3(g)", "rev-vdW-DF2": [1.28, 1.28, 2.6, 4.8, 6.3], "r²SCAN+rVV10": [1.35, 1.35, 1.9, 4.2, 5.7], "optB88-vdW": [1.3, 1.3, 2.5, 4.7, 6.2], "RPBE": [0.73, 0.73, 8.5, 9.7, 10.4], "log10_prefactor": 16.1}, {"step": "NH3* → NH2* + H*", "values": "as above"}], "N(CH3)2*": [{"step": "N(CH3)2* + NH3* → HN(CH3)2* + NH2*", "values": "as above"}, {"step": "N(CH3)2* → CH3NCH2* + H*", "values": "as above"}]}, "the_precursor_alone": {"about": "One dose and purge of the precursor on the clean face at 400 °C, in rev-vdW-DF2's simulation.", "gases_given_off_less_taken_up_per_nm2": {"H2(g)": 14, "HCN(g)": 5.8, "Mo(N(CH3)2)4(g)": -1.4, "CH3NCH2(g)": 0.0073}, "left_on_each_nm2": {"C*": 5.7, "N*": 5.0, "C2*": 0.074}, "one_of_its_routes": "Mo(N(CH3)2)4(g) → Mo(s) + 4 HCN(g) + 10 H2(g) + 4 C*", "steps": [{"step": "Mo(N(CH3)2)4(g) → Mo(N(CH3)2)4*", "values": "as above"}, {"step": "Mo(N(CH3)2)4* → Mo(N(CH3)2)3* + N(CH3)2*", "values": "as above"}, {"step": "Mo(N(CH3)2)3* → Mo(N(CH3)2)2* + N(CH3)2*", "rev-vdW-DF2": [0.08, 0.88, 4.4, 6.0, 7.1], "r²SCAN+rVV10": [0.04, 0.9, 4.3, 5.9, 7.0], "optB88-vdW": [0.09, 0.88, 4.4, 6.0, 7.1], "RPBE": [0.38, 0.87, 4.6, 6.1, 7.2], "bonds_at_the_saddle": "Mo–N 3.17 Å", "log10_prefactor": 13.7}, {"step": "Mo(N(CH3)2)2* → Mo(CH3NCH2)(N(CH3)2)* + H*", "rev-vdW-DF2": [-0.33, 0.62, 8.0, 8.9, 9.6], "r²SCAN+rVV10": [-0.27, 0.7, 7.1, 8.2, 8.9], "optB88-vdW": [-0.18, 0.73, 6.8, 7.9, 8.7], "RPBE": [-0.21, 0.67, 7.5, 8.5, 9.2], "bonds_at_the_saddle": "C–H 1.52 Å", "log10_prefactor": 14.3}, {"step": "Mo(CH3NCH2)(N(CH3)2)* → Mo(N(CH3)2)* + CH3NCH2*", "rev-vdW-DF2": [0.6, 1.31, -0.4, 2.0, 3.7], "r²SCAN+rVV10": [0.68, 1.31, -0.4, 2.0, 3.7], "optB88-vdW": [0.63, 1.3, -0.3, 2.1, 3.8], "RPBE": [0.75, 1.4, -1.3, 1.3, 3.1], "bonds_at_the_saddle": "Mo–N 3.27 Å", "log10_prefactor": 13.5}, {"step": "Mo(N(CH3)2)* → Mo(CH3NCH2)* + H*", "rev-vdW-DF2": [-0.11, 0.87, 6.2, 7.6, 8.6], "r²SCAN+rVV10": [-0.18, 0.89, 6.0, 7.4, 8.4], "optB88-vdW": [0.06, 0.96, 5.3, 6.8, 7.9], "RPBE": [0.14, 0.54, 9.7, 10.5, 11.0], "bonds_at_the_saddle": "C–H 1.57 Å", "log10_prefactor": 15.3}, {"step": "Mo(CH3NCH2)* → Mo* + CH3NCH2*", "rev-vdW-DF2": [-0.02, 0.7, 6.4, 7.7, 8.6], "r²SCAN+rVV10": [0.23, 0.86, 4.7, 6.3, 7.4], "optB88-vdW": [-0.02, 0.63, 7.1, 8.3, 9.1], "RPBE": [0.14, 0.67, 6.7, 7.9, 8.8], "bonds_at_the_saddle": "Mo–N 2.91 Å", "log10_prefactor": 13.9}, {"step": "N(CH3)2* → CH3NCH2* + H*", "times": "2", "values": "as above"}, {"step": "CH3NCH2* → CH3NCH* + H*", "times": "4", "values": "as above"}, {"step": "CH3NCH* → CH3NC* + H*", "times": "4", "values": "as above"}, {"step": "CH3NC* → CN* + CH3*", "times": "4", "rev-vdW-DF2": [-0.23, 1.33, -0.1, 2.2, 3.9], "r²SCAN+rVV10": [-0.41, 1.33, -0.1, 2.2, 3.9], "optB88-vdW": [-0.26, 1.29, 0.3, 2.5, 4.1], "RPBE": [-0.08, 1.48, -1.6, 0.9, 2.8], "bonds_at_the_saddle": "N–C 1.95 Å", "log10_prefactor": 13.9}, {"step": "CH3* → CH2* + H*", "times": "4", "rev-vdW-DF2": [-0.22, 0.64, 7.4, 8.4, 9.1], "r²SCAN+rVV10": [-0.15, 0.72, 6.7, 7.8, 8.6], "optB88-vdW": [-0.08, 0.7, 6.9, 8.0, 8.7], "RPBE": [0.0, 0.76, 6.2, 7.4, 8.3], "bonds_at_the_saddle": "C–H 1.70 Å", "log10_prefactor": 14.1}, {"step": "CH2* → CH* + H*", "times": "4", "rev-vdW-DF2": [-0.59, 0.08, 12.5, 12.6, 12.6], "r²SCAN+rVV10": [-0.54, 0.08, 12.5, 12.6, 12.6], "optB88-vdW": [-0.54, 0.1, 12.3, 12.4, 12.5], "RPBE": [-0.53, 0.08, 12.5, 12.5, 12.6], "bonds_at_the_saddle": "C–H 1.48 Å", "log10_prefactor": 13.3}, {"step": "CH* → C* + H*", "times": "4", "rev-vdW-DF2": [-0.25, 0.51, 8.4, 9.2, 9.8], "r²SCAN+rVV10": [-0.2, 0.53, 8.3, 9.1, 9.7], "optB88-vdW": [-0.16, 0.57, 7.8, 8.7, 9.3], "RPBE": [-0.09, 0.61, 7.4, 8.4, 9.1], "bonds_at_the_saddle": "C–H 1.51 Å", "log10_prefactor": 13.8}, {"step": "CN* + H* → HCN*", "times": "4", "rev-vdW-DF2": [0.22, 0.49, 7.1, 8.1, 8.7], "r²SCAN+rVV10": [0.22, 0.46, 7.4, 8.3, 9.0], "optB88-vdW": [0.14, 0.46, 7.4, 8.3, 9.0], "RPBE": [0.16, 0.44, 7.6, 8.5, 9.1], "bonds_at_the_saddle": "C–H 1.55 Å", "log10_prefactor": 12.4}, {"step": "HCN* → HCN(g)", "times": "4", "rev-vdW-DF2": [2.39, 2.39, -8.5, -4.1, -1.0], "r²SCAN+rVV10": [2.56, 2.56, -10.2, -5.5, -2.2], "optB88-vdW": [2.3, 2.3, -7.4, -3.2, -0.3], "RPBE": [1.51, 1.51, 0.9, 3.7, 5.6], "log10_prefactor": 17.0}, {"step": "2 H* → H2*", "times": "10", "values": "as above"}, {"step": "H2* → H2(g)", "times": "10", "values": "as above"}, {"step": "Mo* → Mo(s)", "reaction_energy_eV": {"rev-vdW-DF2": -2.04, "r²SCAN+rVV10": -2.27, "optB88-vdW": -1.96, "RPBE": -2.14}}]}, "by_thermodynamics": {"about": "Each reactant's most favourable overall reaction by itself or with the film, whatever its rate, among the calculated solids and this network's gases, by rev-vdW-DF2's free energy at 300 °C.", "Mo(N(CH3)2)4": {"reaction": "19 Mo2N(s) + Mo(N(CH3)2)4(g) → 8 Mo2C(s) + 23 MoN(s) + 12 H2(g)", "electronic energy, and free energy at 200, 300 and 400 °C with each gas at 1 bar, in eV": {"rev-vdW-DF2": [-6.73, -14.09, -15.07, -16.05], "r²SCAN+rVV10": [-6.39, -13.75, -14.73, -15.71], "optB88-vdW": [-6.58, -13.94, -14.92, -15.91], "RPBE": [-2.46, -9.83, -10.81, -11.79]}, "agreement": "The functionals agree on the sign at 300 °C, where they differ by up to 4.26 eV, or 31% of its mean size."}, "H2": "none", "NH3": {"reaction": "Mo2N(s) + NH3(g) → 2 MoN(s) + 3/2 H2(g)", "electronic energy, and free energy at 200, 300 and 400 °C with each gas at 1 bar, in eV": {"rev-vdW-DF2": [-0.3, -0.66, -0.67, -0.69], "r²SCAN+rVV10": [-0.24, -0.6, -0.61, -0.63], "optB88-vdW": [-0.39, -0.75, -0.76, -0.78], "RPBE": [0.36, 0.0, -0.01, -0.03]}, "agreement": "The functionals agree on the sign at 300 °C, where they differ by up to 0.75 eV, or 146% of its mean size."}}, "decomposition_in_the_gas": {"method": "Single points in Gaussian bases in our DFT code, on PBE0-D3(BJ) structures, for the single steps that a search with the learned potential OrbMol-v2 found likeliest. Saddles have transition-state theory's rates, and bonds that break without one a ceiling, from rejoining at every collision. The rates are for 10 Pa of the vapour in 100 Pa of N2, and are forward ones alone, so less is lost where the products rejoin. Surfaces, chains and routes of several steps aren't counted, and can be far faster. Against 5 measured rates of silanes' and aluminium alkyls' eliminations at high pressure, the rates were off by a mean factor of 18.1 in ωB97M-V, 19.8 in PBE0-D3(BJ) and 86.0 in r²SCAN-D4. As free-energy barriers, in ωB97M-V, 8 differences between them of over 0.2 eV (0.68 on average) were 29% off, and 100% had the right sign. So ωB97M-V missed our pass mark (tenfold, with differences under 50% off and 85% right in sign). No transition metal's rate was checked, nor the slowing at low pressure. These rates aren't in the simulation.", "Mo(N(CH3)2)4": {"fastest_at_400_°C": "Mo(N(CH3)2)4 → Mo(N(CH3)2)3(CH3N) + CH3", "log10 of a ceiling on the calculated channels' forward rate per second at 200, 300 and 400 °C": {"ωB97M-V": [-1.0, 2.5, 5.1], "PBE0-D3(BJ)": [0.7, 4.1, 6.2], "r²SCAN-D4": [4.8, 6.6, 6.8], "ωB97M(2)": [0.7, 4.1, 6.2]}}, "H2": {"fastest_at_400_°C": "H2 → 2 H", "log10 of a ceiling on the calculated channels' forward rate per second at 200, 300 and 400 °C": {"ωB97M-V": [-39.8, -31.6, -25.8], "PBE0-D3(BJ)": [-38.0, -30.1, -24.5], "r²SCAN-D4": [-39.4, -31.3, -25.6], "ωB97M(2)": [-39.8, -31.6, -25.8], "CCSD(T)": [-40.2, -31.9, -26.1]}}, "NH3": {"fastest_at_400_°C": "NH3 → NH2 + H", "log10 of a ceiling on the calculated channels' forward rate per second at 200, 300 and 400 °C": {"ωB97M-V": [-38.2, -29.6, -23.6], "PBE0-D3(BJ)": [-36.8, -28.6, -22.7], "r²SCAN-D4": [-36.3, -28.1, -22.3], "ωB97M(2)": [-38.4, -29.8, -23.8], "CCSD(T)": [-37.9, -29.4, -23.5]}}}}, "simulated_growth": {"about": "Simulated every 25 °C. Growth is the metal's atoms a nm² in the last cycle, and counts from 0.15. It's unlimited, as in chemical vapour deposition, if it's over 30 or if a dose of the precursor by itself still deposits over a quarter as much after 200 to 1,900 s of it, on the shared steps, which lack any traps or routes that this cycle's add. That deposit may then still be changing, by tenfold or more. What one reactant deposits otherwise is named at about that share, and etching is a net loss of the metal. Such rates assume an endless supply of gas. Self-limited growth needn't be saturated, since the cycle may clear the residues that stop a reactant by itself. A window is where growth is self-limited, the metal's share of the deposit is within 9 at.% of the film's, the precursor doesn't go on depositing with its residues, and no foreign solid is named. One is named only if it's favoured at the end of every dose (in unlimited growth, of the precursor's), among the elements and the incomplete set of compounds, nearly all binary, that were calculated. The face also has to hold over one atom a nm² of each of its foreign elements, even if only in whole ligands, so a solid may be favoured within a window too. Of several, the one that gains most for each of its atoms is named, though another may be more stable. Wherever growth passed those tests as self-limited, up to five cycles were also run with the precursor's dose 100 times as long, and likewise with that of any co-reactant with Al or Zn. The precursor's part of a deposit is its metal, and that co-reactant's is all the rest. Unless that part was then under 4.5 atoms a nm², or under 7.5 times the usual growth, whole runs followed with the dose 10 and 100 times as long, and one that swings gives its mean. A rise from one length to the next is steep if each usual dose's length adds over 0.15 atoms a nm², and over a quarter of the usual growth. Growth doesn't count as self-limited where that part passes 45 atoms a nm² (80 for the precursor on a metal, with a co-reactant of Si or B, or with one of Al or Zn where the precursor alone deposits under 0.15) with or after a steep rise, even if it then levels off. Where the hundredfold dose gave under 45, but over 13.5 and over 22.5 times the usual growth, a dose 1,000 times as long was run too, which counts only if its own rise is steep. All those runs start from the clean face, which a longer dose can poison sooner, so a rise can be missed. The amounts are given up to 400 °C, and not for the further runs. All four functionals put every checked deposition from a halide, a carbonyl or RuO4 too far uphill, by about half of its enthalpy's mean size, so a lack of growth, or etching, may be false even where they agree.", "doubt": "On a nitride the model has only some of the states through which a real cycle may run, and the metal has to lose its halogens and organic ligands before it joins the film. That can decide the outcome, so a lack of growth may be false. In rev-vdW-DF2 a deposit of another composition grows at 175 to 650 °C, which doesn't count as the film. At 175 °C the solids gain 1.0 N for each Mo. The precursor's carbon has no sink in the model's main runs, so any that stays shuts the face, and limits the growth by assumption. A lack of deposition by the precursor alone, or a window's upper end, is therefore no sign that it's stable. In the other limit, if its carbon can also become graphite with no barrier, which may be too easy, the precursor alone first goes on depositing at 300 °C in rev-vdW-DF2. Only bare C atoms and chains become graphite, so any other fragments can jam the face, and delay that by over 100 K. Near or below the simulated amounts of C* and N*, DFT's layers rebuild the face or react, so their saturation is unsure, and a real face may go on reacting.", "rev-vdW-DF2": {"outcomes": {"50 to 75 °C": "no growth of Mo2N", "100 to 150 °C": "no growth of Mo2N, with solid C favoured", "175 to 450 °C": "self-limited growth, off the film's composition, with solid C favoured", "475 to 625 °C": "self-limited growth, off the film's composition", "650 °C": "self-limited growth, off the film's composition; a dose converts or removes nearly all of the main solid within reach, so the amounts may depend on that assumed depth"}, "°C": [100, 150, 200, 250, 300, 350, 400], "Mo in a cycle": [0, 0.12, 0.24, 0.2, 0.18, 0.17, 0.26], "N in a cycle": [0, 0.12, 0.24, 0.2, 0.18, 0.17, 0.26], "Mo from the precursor alone, with no sink for its carbon": [0, 0.012, 0, 0, 0, 0, 0], "Mo from the precursor alone, if its residues can form solids, and its carbon graphite, with no barrier": [0, 0.012, 0, 0.0073, 0.94, 3.9, 36], "still_changing_in_the_last_cycle": "50 °C", "C left in broken ligands by its first dose": [7.2, 7.5, 10, 11, 9.7, 5.7, 5.8], "at_150_°C_where_the_cycles_give_no_growth": {"left_on_each_nm2": {"N*": 5.7, "CH2NC*": 4.4, "C*": 0.15, "CN*": 0.092}}}, "r²SCAN+rVV10": {"outcomes": {"50 °C": "no growth of Mo2N, with solid MoC favoured", "75 to 125 °C": "no growth of Mo2N", "150 to 175 °C": "no growth of Mo2N, with solid C favoured", "200 to 500 °C": "self-limited growth, off the film's composition, with solid C favoured", "525 to 650 °C": "self-limited growth, off the film's composition"}, "°C": [100, 150, 200, 250, 300, 350, 400], "Mo in a cycle": [0, 0.041, 0.28, 0.62, 0.5, 0.52, 0.71], "N in a cycle": [0, 0.041, 0.28, 0.62, 0.5, 0.52, 0.71], "Mo from the precursor alone, with no sink for its carbon": [0, 0.022, 0, 0, 0, 0, 0], "Mo from the precursor alone, if its residues can form solids, and its carbon graphite, with no barrier": [0, 0.023, 0.0066, 0.056, 0.88, 2.7, 15], "still_changing_in_the_last_cycle": "75 °C", "C left in broken ligands by its first dose": [7.3, 7.5, 10, 11, 10, 6.6, 7.6], "at_175_°C_where_the_cycles_give_no_growth": {"left_on_each_nm2": {"N*": 9.2, "CH2NC*": 4.6, "CN*": 0.29, "C*": 0.2}, "most_limiting_step": "CH2NC* → CN* + CH2*, in the dose and purge of NH3. Its barrier on the bare face is 1.23 eV. Made ten times faster both ways, it raises the growth a few cycles later from 0.071 to 0.19, the most of 18 tried that pile up no residue. Over the last 20 of 200 more cycles the mean growth is 0.23 with that haste, and 0.071 without."}}, "optB88-vdW": {"outcomes": {"50 °C": "no growth of Mo2N; a dose converts or removes nearly all of the main solid within reach, so the amounts may depend on that assumed depth", "75 °C": "no growth of Mo2N", "100 to 125 °C": "no growth of Mo2N, with solid C favoured", "150 to 475 °C": "self-limited growth, off the film's composition, with solid C favoured", "500 to 625 °C": "self-limited growth, off the film's composition", "650 °C": "self-limited growth, off the film's composition; a dose converts or removes nearly all of the main solid within reach, so the amounts may depend on that assumed depth"}, "°C": [100, 150, 200, 250, 300, 350, 400], "Mo in a cycle": [0, 0.2, 0.33, 0.27, 0.26, 0.26, 0.28], "N in a cycle": [0, 0.2, 0.33, 0.27, 0.26, 0.26, 0.28], "Mo from the precursor alone, with no sink for its carbon": [0, 0.0095, 0, 0.0067, 0, 0, 0], "Mo from the precursor alone, if its residues can form solids, and its carbon graphite, with no barrier": [0, 0.0095, 0, 0.041, 1.7, 10, 110], "C left in broken ligands by its first dose": [7.1, 7.5, 10, 10, 7.4, 6.4, 6.4], "at_125_°C_where_the_cycles_give_no_growth": {"left_on_each_nm2": {"N*": 11, "Mo(N(CH3)2)2N*": 1.5, "CH2NC*": 0.83, "Mo(N(CH3)2)N*": 0.068}, "most_limiting_step": "N(CH3)2* → CH3NCH2* + H*, in the dose and purge of H2. Its barrier on the bare face is 0.58 eV. Made ten times faster both ways, it raises the growth a few cycles later from 0.022 to 0.063, the most of 19 tried that pile up no residue. Over the last 20 of 200 more cycles the mean growth is 0.057 with that haste, and 0.022 without."}}, "RPBE": {"outcomes": {"50 to 75 °C": "no growth of Mo2N, with solid Mo2C favoured", "100 to 650 °C": "no growth of Mo2N"}, "°C": [100, 150, 200, 250, 300, 350, 400], "Mo in a cycle": [0, 0, 0, 0, 0, 0, 0], "N in a cycle": [0, 0, 0, 0, 0.017, 0.0084, 0], "Mo from the precursor alone, with no sink for its carbon": [0, 0, 0, 0, 0, 0, 0], "Mo from the precursor alone, if its residues can form solids, and its carbon graphite, with no barrier": [0, 0, 0, 0, 0, 0, 0], "still_changing_in_the_last_cycle": "350 to 375 °C", "C left in broken ligands by its first dose": [0.9, 0.39, 0.2, 0.12, 0.07, 0.043, 0.029], "at_400_°C_where_the_cycles_give_no_growth": {"left_on_each_nm2": {"N*": 5.8, "C*": 0.95}, "most_limiting_step": "None was found within a few cycles, but making NH3* → NH2* + H* ten times faster both ways helps later. Over the last 20 of 200 more cycles the mean growth is 0.0011 with that haste, and 0.00015 without. No other step was followed so long."}}, "rev-vdW-DF2, if every adsorbate crowds every other": {"50 to 100 °C": "no growth of Mo2N, with solid MoC favoured", "125 to 150 °C": "no growth of Mo2N, with solid C favoured", "175 °C": "unlimited growth, off the film's composition, with solid C favoured; the precursor by itself deposits more if its residues can form Mo2C", "200 to 275 °C": "self-limited growth, off the film's composition, with solid C favoured; the precursor by itself deposits more if its residues can form Mo2C", "300 °C": "unlimited growth, off the film's composition, with solid C favoured; the precursor by itself deposits more if its residues can form MoC", "325 °C": "unlimited growth, with solid C favoured; the precursor by itself deposits more if its residues can form MoC", "350 to 375 °C": "unlimited growth, off the film's composition, with solid C favoured; the precursor by itself deposits more if its residues can form MoC", "400 to 500 °C": "no growth of Mo2N; the precursor by itself deposits more if its residues can form MoC", "525 °C": "no growth of Mo2N, with solid C favoured; the precursor by itself deposits more if its residues can form MoC", "550 to 650 °C": "self-limited growth, off the film's composition, with solid C favoured"}}, "one_simulated_cycle": {"about": "Cycle 31 of rev-vdW-DF2's simulation at 300 °C, on each nm². Only the largest amounts are given.", "doses": [{"dose": "Mo(N(CH3)2)4", "gases_given_off_less_taken_up": {"H2(g)": 1.1, "HCN(g)": 0.29, "Mo(N(CH3)2)4(g)": -0.18}, "left_after_its_purge": {"N*": 11, "C*": 5.4, "CH3NC*": 0.59}, "change_in_solids": {"MoN(s)": 0.18}}, {"dose": "H2", "gases_given_off_less_taken_up": {"H2(g)": -0.53, "CH3NCH2(g)": 0.39, "HCN(g)": 0.21, "CH4(g)": 0.16, "C2H4(g)": 0.0093, "NH3(g)": 0.0067}, "left_after_its_purge": {"N*": 11, "C*": 5.4}, "change_in_solids": {}}, {"dose": "NH3", "gases_given_off_less_taken_up": {"H2(g)": 0.53, "NH3(g)": -0.36}, "left_after_its_purge": {"N*": 11, "C*": 5.3, "CN*": 0.16}, "change_in_solids": {}}]}, "simulated_window_up_to_400_°C": {"rev-vdW-DF2": "none", "r²SCAN+rVV10": "none", "optB88-vdW": "none", "RPBE": "none", "agreement": "No functional has one.", "rev-vdW-DF2, if every adsorbate crowds every other": "none", "self-limited growth, without the window's other conditions": {"rev-vdW-DF2": "175 to 400 °C", "r²SCAN+rVV10": "200 to 400 °C", "optB88-vdW": "150 to 400 °C", "RPBE": "none"}}}